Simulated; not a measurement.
{"formula": "Li3TbSc2Se6", "space_group": "C2/m", "property": "electric field gradients and quadrupole couplings", "method": {"name": "r²SCAN", "program": "our DFT code", "known_error": "In our tests on 74 crystals, 83 quadrupole couplings of various elements lay typically 10% from the measured ones, and within 25% four times in five, though small ones can be far off."}, "notes": ["The gradients are for atoms at rest. Vzz is the tensor's principal value of largest size. A coupling is the size of eQVzz/h, for the isotope's tabulated quadrupole moment Q (Stone, IAEA, INDC(NDS)-0833, 2021). A site's number counts its element's sites in the structure's order.", "Any hyperfine field from the 4f moments of Tb is left out.", "The remaining notes are on the crystal's structure and ground state.", "Tb is calculated as trivalent, with its 4f electrons held in the core, so their moment and levels are left out. Its PAW file is pslibrary's, regenerated with an added f projector that was set by agreement with VASP.", "The gap in r²SCAN is typically 20 to 30% too narrow, by our tests."], "values": {"sites": {"Li1": {"Vzz_1e21_V_per_m2": -0.042, "asymmetry": 0.42, "isotope": "7Li", "quadrupole_coupling_size_MHz": 0.041, "highest_NQR_line_MHz": 0.021}, "Li2": {"Vzz_1e21_V_per_m2": 0.022, "asymmetry": 0.02, "isotope": "7Li", "quadrupole_coupling_size_MHz": 0.022, "highest_NQR_line_MHz": 0.011}, "Tb": {"Vzz_1e21_V_per_m2": null}, "Sc": {"Vzz_1e21_V_per_m2": -0.191, "asymmetry": 0.43, "Vzz_axis": "at 42° to its shortest bond (to Se)", "isotope": "45Sc", "quadrupole_coupling_size_MHz": 1.02, "highest_NQR_line_MHz": 0.214}, "Se1": {"Vzz_1e21_V_per_m2": -2.9, "asymmetry": 0.14}, "Se2": {"Vzz_1e21_V_per_m2": -2.83, "asymmetry": 0.29}}}, "structure": {"cell": {"a": 6.813, "b": 11.805, "c": 6.82, "beta": 109.45}, "sites": [["Li", "2a", 0, 0, 0], ["Li", "4g", 0, 0.3326, 0], ["Tb", "2d", 0, 0.5, 0.5], ["Sc", "4h", 0, 0.1668, 0.5], ["Se", "4i", 0.2353, 0, 0.7459], ["Se", "8j", 0.2453, 0.1733, 0.2559]], "relaxed_in": "r²SCAN", "starting_structure": "a calculated one from the Alexandria database"}, "ground_state": {"method": "r²SCAN", "program": "our DFT code", "energy_above_hull_meV_per_atom": 7, "magnetic_order_without_4f_moments": "none"}, "notes_on_the_results": {"notes": ["In 10²¹ V/m², Vzz comes out as +1.76 (asymmetry 0.32) at Tb. That isn't given as a value, since the 4f electrons are frozen as a round shell, which leaves out their own gradient."]}, "run_times": {"this_property": ["Our DFT code, r²SCAN single point with electric field gradients (12 atoms, 180 k-points): 26 s on 4 vCPUs (Intel Xeon)."]}}